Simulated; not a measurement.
{"formula": "Pd6InGe", "space_group": "P4/mmm", "property": "plasma frequency and Fermi velocity", "method": {"name": "r²SCAN", "program": "The DFT code and BoltzTraP2 26.3.1", "known_error": "In our tests on 28 metals, its plasma frequencies missed the measured ones by 13% in the median and were mostly too high, most of all in the magnets Fe and FeSn, at 1.7 and 2.6 times the measured."}, "notes": ["BoltzTraP2 interpolated the bands from 405 irreducible k-points. The sums over the Fermi surface are at 300 K, without spin–orbit coupling. The plasma frequency is Drude's, unscreened. All electrons are taken to have one mean free path λ, which isn't calculated. Correlations that make electrons heavier are left out."], "values": {"plasma_frequency_eV": 3.85, "rms_fermi_velocity_1e5_m_per_s": 3.61, "resistivity_times_mean_free_path_1e-16_ohm_m2": 13.7, "lowest_plasma_frequency_eV": 3.82, "highest_plasma_frequency_eV": 3.92, "resistivity_times_mean_free_path_along_best_axis_1e-16_ohm_m2": 12.6, "resistivity_times_mean_free_path_along_worst_axis_1e-16_ohm_m2": 14.3}, "structure": {"cell": {"a": 3.962, "c": 7.842}, "sites": [["Pd", "1a", 0, 0, 0], ["Pd", "1b", 0, 0, 0.5], ["Pd", "4i", 0, 0.5, 0.2606], ["In", "1c", 0.5, 0.5, 0], ["Ge", "1d", 0.5, 0.5, 0.5]], "relaxed_in": "r²SCAN", "starting_structure": "a calculated one from the Alexandria database"}, "ground_state": {"method": "r²SCAN", "program": "dft", "energy_above_hull_meV_per_atom": 62, "magnetic_order": "none"}, "notes_on_the_results": {"notes": ["The plasma frequency is 3.82 eV in the ab plane and 3.92 along c, with a root mean square of 3.85. On their own k-mesh, these sums have 0.67 states per eV and atom at the Fermi level.", "The resistivity times λ is 14.3 × 10⁻¹⁶ Ω m² in the ab plane and 12.6 along c, with a harmonic mean of 13.7."]}, "run_times": {"this_property": ["r²SCAN single point with band energies, 2 runs (8 atoms, 384 k-points): 20 s (bands at 72 k-points) and 27 s (bands at 168 k-points) on 4 vCPUs (AMD EPYC).", "r²SCAN single point with band energies, 3 runs (8 atoms, 384 k-points): from 11 s (bands at 405 k-points) to 13 s (bands at 320 k-points) on 16 vCPUs (AMD EPYC), summing to 37 s.", "BoltzTraP2, band interpolation and Boltzmann transport, 3 runs (8 atoms, 8 bands): from 7 s (405 irreducible k-points) to 11 s (168 irreducible k-points) on 4 vCPUs (AMD EPYC), summing to 27 s.", "Together these used 15 vCPU-minutes."]}}